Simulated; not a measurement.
{"formula": "Pd8Ge2As", "space_group": "C2/m", "property": "orbital make-up of the electronic states", "method": {"name": "r²SCAN, with Löwdin's projections of the states", "program": "our DFT code", "known_error": "In our tests on 61 crystals, our DFT code and VASP agreed within 0.05 eV on a centre and 1 point on a share nine times in ten, but another choice of orbitals often changes a share by 10 to 60% of itself, and typically moves a centre by 0.1 eV, or by 0.3 for an early metal's d and 0.7 for a metal's p."}, "notes": ["Our DFT code projects the states on free atoms' orbitals, made orthogonal by Löwdin's method, and our own script averages over energy, so counts and shares are approximate.", "A shell's centre is the mean energy of the middle 80% of its filled states, over all its element's atoms, and its marks are the means around their 10% and 90% points. Its count includes its share of the bonds, so a formally empty shell has one too.", "Energies are from the Fermi level, and states are counted down to −12 eV, or −17 for Ge 4s, Ge 4p, As 4s and As 4p. A shell may have gaps between its marks, so its centre is a mean and needn't be a level. Weight in a distant band can pull a mark far out, and the centre too.", "Densities of states are of both spins, and are converged to about 5%, except beside narrow peaks and in dips. Those at the Fermi level are averaged over about 0.1 eV, so beside a steep edge they take in its tail.", "The rest of the states lies in shells that aren't named, such as most elements' outer s, or in no orbital, as between the atoms. Most metals' empty p shells aren't projected on, so their neighbours' counts and shares take in part of that weight."], "values": {"filled_shells": {"Pd 4d": {"electrons_per_atom": 9.3, "centre_eV": -3.07, "lower_mark_eV": -5.2, "upper_mark_eV": -1.3}, "Ge 4s": {"electrons_per_atom": 1.4, "centre_eV": -9.61, "lower_mark_eV": -10.7, "upper_mark_eV": -2.9}, "Ge 4p": {"electrons_per_atom": 2.7, "centre_eV": -4.38, "lower_mark_eV": -6.2, "upper_mark_eV": -0.8}, "As 4s": {"electrons_per_atom": 1.6, "centre_eV": -12.27, "lower_mark_eV": -12.9, "upper_mark_eV": -5.1}, "As 4p": {"electrons_per_atom": 3.4, "centre_eV": -4.91, "lower_mark_eV": -6.5, "upper_mark_eV": -1.0}}, "states_at_the_fermi_level_per_eV_per_atom": 0.32, "mean_states_per_eV_per_atom_in_ranges_from_the_fermi_level": {"−1.5 to 0 eV": 0.79, "−0.3 to 0 eV": 0.38, "0 to 0.3 eV": 0.31, "0 to 1.5 eV": 0.31}, "shares_at_the_fermi_level_percent": {"Pd 4d": 52, "Ge 4p": 20, "As 4p": 10, "Ge 4s": 4, "As 4s": 2, "the rest": 13}, "states_at_the_fermi_level_per_eV_per_atom_of_its_element": {"Pd 4d": 0.23, "Ge 4s": 0.067, "Ge 4p": 0.35, "As 4s": 0.071, "As 4p": 0.34}}, "structure": {"cell": {"a": 14.812, "b": 4.108, "c": 5.785, "beta": 108.05}, "sites": [["Pd", "4i", 0.0928, 0, 0.4501], ["Pd", "4i", 0.1658, 0, 0.9659], ["Pd", "4i", 0.2957, 0, 0.6929], ["Pd", "4i", 0.4727, 0, 0.2215], ["Ge", "4i", 0.3196, 0, 0.3014], ["As", "2a", 0, 0, 0]], "relaxed_in": "r²SCAN", "starting_structure": "a calculated one from the Alexandria database"}, "ground_state": {"method": "r²SCAN", "program": "our DFT code", "energy_above_hull_meV_per_atom": 5, "magnetic_order": "none"}, "notes_on_the_results": {"notes": ["Within 1.5 eV of the Fermi level the density of states, per eV and atom and averaged over about 0.1 eV, is highest (1.89) at −1.40 eV. Within 1.5 eV of the Fermi level it is lowest (0.26) at +0.45 eV."]}, "run_times": {"this_property": ["Our DFT code, r²SCAN single point with density of states (11 atoms, 567 k-points, 3,468-point k-mesh for the density of states): 90 s on 16 vCPUs (AMD EPYC)."]}}